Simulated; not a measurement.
{"material": "amorphous Ga₂Sn₂O₇ on 4H-SiC", "family": "amorphous insulators on GaN and silicon carbide", "design": {"channel": "4H-SiC", "host": "Sn", "guest": "Ga", "share": 0.5, "nitrogen": 0}, "what": "one periodic stack of amorphous Ga₂Sn₂O₇ and 4H-SiC(0001), with two interfaces", "formula": "Ga20Sn20C120H24O82Si120", "method": "Quenched from the melt with the learned potential PET-MAD, and partly relaxed in r²SCAN with the channel's inner planes held. The barriers use this stack's line-up, HSE06 edges for the channel, and dielectric-dependent PBE0 edges for the vibrating glass. The channel is two mirrored halves, whose backs are capped with hydrogen and face each other across a gap.", "check_against_measurements": {"summary": "Barriers for holes were compared with 18 photoemission values from three groups, mostly of simple oxides on GaN. A change of insulator within one group's values was 0.63 eV off, against 1.03 eV for predicting no change, but among the metal oxides alone it was hardly better than predicting no change. Barriers for electrons failed the same check (1.6 eV off, no better than no change), and oxynitrides, the interface's own dipole and the other properties are unchecked.", "properties": {"barrier for holes": {"bar": "missed, with an error in a change of 0.63 eV, where 0.5 was allowed and predicting no change gives 1.03", "least_change_taken_as_resolved": "0.65 eV"}}, "failed": {"barrier for electrons": "an error in a change of 1.63 eV, against a bar of 0.50 and 1.60 for predicting no change"}}, "known_limit": "Against 12 measured cases on GaN and SiC, ten of this method's conduction edges were within about 0.8 eV, as often high as low. MgO's was about 3 eV too low, and that of an oxide of Al and Ti 1.5 eV too high. So a change in the barrier for electrons between insulators was no better than predicting none.", "caveats": ["By our own rule, a cell is partly crystallised if its cations' strongest Bragg peak is over half a perfect crystal's. Glassy ones have 0.15 to 0.4 of it, and some lie between.", "The hybrid's gaps of these glasses can miss those of real films by about 2 eV either way. Silica's is 9.9 eV against a measured 8.9 (Afanas'ev and Stesmans, 2000), and MgO's barriers on GaN are 2.3 eV for holes and 0.1 for electrons, against a measured 1.2 and 2.8 (Supardan and colleagues, 2019)."], "quench_ps": 14.1, "partly_crystallised": false, "strongest_bragg_peak_of_the_cations": 0.232, "barriers_ev": {"electrons": -1.757, "holes": 1.997}, "r2scan_gap_at_one_k_point_ev": 1.377, "largest_force_left_ev_angstrom": 0.167, "structure_from_learned_potential": {"lattice_angstrom": [[9.228, 5.328, 0.0], [-9.228, 5.328, 0.0], [0.0, 0.0, 45.191]], "sites_fractional": [["Si", 0.9985, 0.5038, 0.6067], ["Si", 0.1639, 0.8353, 0.6064], ["Si", 0.9955, 0.0015, 0.6064], ["Si", 0.1622, 0.3335, 0.6071], ["Si", 0.3275, 0.6638, 0.6084], ["Si", 0.3309, 0.1676, 0.6062], ["Si", 0.4959, 0.5002, 0.6058], ["Si", 0.6658, 0.8349, 0.607], ["Si", 0.4956, 0.9967, 0.6066], ["Si", 0.6626, 0.3341, 0.6073], ["Si", 0.8304, 0.6667, 0.6049], ["Si", 0.8291, 0.1682, 0.6073], ["C", 0.1645, 0.669, 0.5929], ["C", 0.3299, 0.9998, 0.5925], ["C", 0.1632, 0.1671, 0.5929], ["C", 0.3289, 0.4996, 0.5927], ["C", 0.4961, 0.8298, 0.5933], ["C", 0.4971, 0.3333, 0.5923], ["C", 0.6648, 0.6673, 0.5921], ["C", 0.8314, 0.0025, 0.5925], ["C", 0.6622, 0.1666, 0.5932], ["C", 0.8315, 0.5, 0.5926], ["C", 0.9975, 0.8348, 0.5924], ["C", 0.9969, 0.336, 0.5931], ["Si", 0.1666, 0.6671, 0.551], ["Si", 0.3327, 0.9998, 0.5509], ["Si", 0.166, 0.167, 0.551], ["Si", 0.3324, 0.5001, 0.5511], ["Si", 0.499, 0.8322, 0.5514], ["Si", 0.4995, 0.3331, 0.5508], ["Si", 0.6663, 0.667, 0.5507], ["Si", 0.8331, 0.0007, 0.551], ["Si", 0.6659, 0.1667, 0.5513], ["Si", 0.8331, 0.4996, 0.5508], ["Si", 0.9997, 0.8337, 0.5507], ["Si", 0.9994, 0.3339, 0.5512], ["C", 0.1667, 0.5, 0.5369], ["C", 0.3333, 0.8333, 0.5369], ["C", 0.1667, 1.0, 0.5369], ["C", 0.3333, 0.3333, 0.5369], ["C", 0.5, 0.6667, 0.5369], ["C", 0.5, 0.1667, 0.5369], ["C", 0.6667, 0.5, 0.5369], ["C", 0.8333, 0.8333, 0.5369], ["C", 0.6667, 1.0, 0.5369], ["C", 0.8333, 0.3333, 0.5369], ["C", 0.0, 0.6667, 0.5369], ["C", 0.0, 0.1667, 0.5369], ["Si", 0.1667, 0.5, 0.495], ["Si", 0.3333, 0.8333, 0.495], ["Si", 0.1667, 1.0, 0.495], ["Si", 0.3333, 0.3333, 0.495], ["Si", 0.5, 0.6667, 0.495], ["Si", 0.5, 0.1667, 0.495], ["Si", 0.6667, 0.5, 0.495], ["Si", 0.8333, 0.8333, 0.495], ["Si", 0.6667, 1.0, 0.495], ["Si", 0.8333, 0.3333, 0.495], ["Si", 0.0, 0.6667, 0.495], ["Si", 0.0, 0.1667, 0.495], ["C", 0.1667, 0.6667, 0.481], ["C", 0.3333, 0.0, 0.481], ["C", 0.1667, 0.1667, 0.481], ["C", 0.3333, 0.5, 0.481], ["C", 0.5, 0.8333, 0.481], ["C", 0.5, 0.3333, 0.481], ["C", 0.6667, 0.6667, 0.481], ["C", 0.8333, 0.0, 0.481], ["C", 0.6667, 0.1667, 0.481], ["C", 0.8333, 0.5, 0.481], ["C", 0.0, 0.8333, 0.481], ["C", 0.0, 0.3333, 0.481], ["Si", 0.1667, 0.6667, 0.4393], ["Si", 0.3333, 0.0, 0.4393], ["Si", 0.1667, 0.1667, 0.4393], ["Si", 0.3333, 0.5, 0.4393], ["Si", 0.5, 0.8333, 0.4393], ["Si", 0.5, 0.3333, 0.4393], ["Si", 0.6667, 0.6667, 0.4393], ["Si", 0.8333, 0.0, 0.4393], ["Si", 0.6667, 0.1667, 0.4393], ["Si", 0.8333, 0.5, 0.4393], ["Si", 0.0, 0.8333, 0.4393], ["Si", 0.0, 0.3333, 0.4393], ["C", 1.0, 0.5, 0.4255], ["C", 0.1667, 0.8333, 0.4255], ["C", 0.0, 0.0, 0.4255], ["C", 0.1667, 0.3333, 0.4255], ["C", 0.3333, 0.6667, 0.4255], ["C", 0.3333, 0.1667, 0.4255], ["C", 0.5, 0.5, 0.4255], ["C", 0.6667, 0.8333, 0.4255], ["C", 0.5, 1.0, 0.4255], ["C", 0.6667, 0.3333, 0.4255], ["C", 0.8333, 0.6667, 0.4255], ["C", 0.8333, 0.1667, 0.4255], ["Si", 1.0, 0.5, 0.3835], ["Si", 0.1667, 0.8333, 0.3835], ["Si", 0.0, 0.0, 0.3835], ["Si", 0.1667, 0.3333, 0.3835], ["Si", 0.3333, 0.6667, 0.3835], ["Si", 0.3333, 0.1667, 0.3835], ["Si", 0.5, 0.5, 0.3835], ["Si", 0.6667, 0.8333, 0.3835], ["Si", 0.5, 1.0, 0.3835], ["Si", 0.6667, 0.3333, 0.3835], ["Si", 0.8333, 0.6667, 0.3835], ["Si", 0.8333, 0.1667, 0.3835], ["C", 0.1667, 0.6667, 0.3696], ["C", 0.3333, 0.0, 0.3696], ["C", 0.1667, 0.1667, 0.3696], ["C", 0.3333, 0.5, 0.3696], ["C", 0.5, 0.8333, 0.3696], ["C", 0.5, 0.3333, 0.3696], ["C", 0.6667, 0.6667, 0.3696], ["C", 0.8333, 0.0, 0.3696], ["C", 0.6667, 0.1667, 0.3696], ["C", 0.8333, 0.5, 0.3696], ["C", 0.0, 0.8333, 0.3696], ["C", 0.0, 0.3333, 0.3696], ["H", 0.1667, 0.6667, 0.3459], ["H", 0.3333, 0.0, 0.3459], ["H", 0.1667, 0.1667, 0.3459], ["H", 0.3333, 0.5, 0.3459], ["H", 0.5, 0.8333, 0.3459], ["H", 0.5, 0.3333, 0.3459], ["H", 0.6667, 0.6667, 0.3459], ["H", 0.8333, 0.0, 0.3459], ["H", 0.6667, 0.1667, 0.3459], ["H", 0.8333, 0.5, 0.3459], ["H", 0.0, 0.8333, 0.3459], ["H", 0.0, 0.3333, 0.3459], ["Si", 0.0024, 0.5038, 0.0004], ["Si", 0.1743, 0.8413, 0.9972], ["Si", 0.0072, 0.0061, 0.0001], ["Si", 0.1699, 0.3368, 0.9996], ["Si", 0.3361, 0.6674, 0.9992], ["Si", 0.3388, 0.1682, 0.9993], ["Si", 0.504, 0.4971, 0.9987], ["Si", 0.6722, 0.8364, 0.0002], ["Si", 0.5033, 0.0011, 0.9986], ["Si", 0.668, 0.3337, 0.001], ["Si", 0.8371, 0.672, 0.9995], ["Si", 0.8357, 0.1694, 0.0011], ["C", 0.1696, 0.6711, 0.0128], ["C", 0.3384, 0.0019, 0.0134], ["C", 0.1722, 0.1714, 0.0134], ["C", 0.337, 0.5013, 0.0132], ["C", 0.5034, 0.8351, 0.0129], ["C", 0.5026, 0.3328, 0.0146], ["C", 0.6684, 0.6681, 0.0136], ["C", 0.8382, 0.0034, 0.0143], ["C", 0.6679, 0.1667, 0.0142], ["C", 0.8354, 0.5028, 0.0136], ["C", 0.0063, 0.8381, 0.0132], ["C", 0.0028, 0.3366, 0.0141], ["Si", 0.1671, 0.6679, 0.055], ["Si", 0.3342, 0.0001, 0.0551], ["Si", 0.1678, 0.1676, 0.0554], ["Si", 0.3341, 0.5002, 0.0551], ["Si", 0.5004, 0.8336, 0.0552], ["Si", 0.5002, 0.333, 0.0557], ["Si", 0.6667, 0.6668, 0.0553], ["Si", 0.8342, 0.0004, 0.0558], ["Si", 0.6661, 0.1662, 0.0557], ["Si", 0.8337, 0.5007, 0.0555], ["Si", 0.0015, 0.8342, 0.0551], ["Si", 0.0006, 0.3339, 0.0558], ["C", 0.1667, 0.5, 0.0695], ["C", 0.3333, 0.8333, 0.0695], ["C", 0.1667, 1.0, 0.0695], ["C", 0.3333, 0.3333, 0.0695], ["C", 0.5, 0.6667, 0.0695], ["C", 0.5, 0.1667, 0.0695], ["C", 0.6667, 0.5, 0.0695], ["C", 0.8333, 0.8333, 0.0695], ["C", 0.6667, 1.0, 0.0695], ["C", 0.8333, 0.3333, 0.0695], ["C", 0.0, 0.6667, 0.0695], ["C", 0.0, 0.1667, 0.0695], ["Si", 0.1667, 0.5, 0.1114], ["Si", 0.3333, 0.8333, 0.1114], ["Si", 0.1667, 1.0, 0.1114], ["Si", 0.3333, 0.3333, 0.1114], ["Si", 0.5, 0.6667, 0.1114], ["Si", 0.5, 0.1667, 0.1114], ["Si", 0.6667, 0.5, 0.1114], ["Si", 0.8333, 0.8333, 0.1114], ["Si", 0.6667, 1.0, 0.1114], ["Si", 0.8333, 0.3333, 0.1114], ["Si", 0.0, 0.6667, 0.1114], ["Si", 0.0, 0.1667, 0.1114], ["C", 0.1667, 0.6667, 0.1254], ["C", 0.3333, 0.0, 0.1254], ["C", 0.1667, 0.1667, 0.1254], ["C", 0.3333, 0.5, 0.1254], ["C", 0.5, 0.8333, 0.1254], ["C", 0.5, 0.3333, 0.1254], ["C", 0.6667, 0.6667, 0.1254], ["C", 0.8333, 0.0, 0.1254], ["C", 0.6667, 0.1667, 0.1254], ["C", 0.8333, 0.5, 0.1254], ["C", 0.0, 0.8333, 0.1254], ["C", 0.0, 0.3333, 0.1254], ["Si", 0.1667, 0.6667, 0.1672], ["Si", 0.3333, 0.0, 0.1672], ["Si", 0.1667, 0.1667, 0.1672], ["Si", 0.3333, 0.5, 0.1672], ["Si", 0.5, 0.8333, 0.1672], ["Si", 0.5, 0.3333, 0.1672], ["Si", 0.6667, 0.6667, 0.1672], ["Si", 0.8333, 0.0, 0.1672], ["Si", 0.6667, 0.1667, 0.1672], ["Si", 0.8333, 0.5, 0.1672], ["Si", 0.0, 0.8333, 0.1672], ["Si", 0.0, 0.3333, 0.1672], ["C", 1.0, 0.5, 0.181], ["C", 0.1667, 0.8333, 0.181], ["C", 0.0, 0.0, 0.181], ["C", 0.1667, 0.3333, 0.181], ["C", 0.3333, 0.6667, 0.181], ["C", 0.3333, 0.1667, 0.181], ["C", 0.5, 0.5, 0.181], ["C", 0.6667, 0.8333, 0.181], ["C", 0.5, 1.0, 0.181], ["C", 0.6667, 0.3333, 0.181], ["C", 0.8333, 0.6667, 0.181], ["C", 0.8333, 0.1667, 0.181], ["Si", 1.0, 0.5, 0.2229], ["Si", 0.1667, 0.8333, 0.2229], ["Si", 0.0, 0.0, 0.2229], ["Si", 0.1667, 0.3333, 0.2229], ["Si", 0.3333, 0.6667, 0.2229], ["Si", 0.3333, 0.1667, 0.2229], ["Si", 0.5, 0.5, 0.2229], ["Si", 0.6667, 0.8333, 0.2229], ["Si", 0.5, 1.0, 0.2229], ["Si", 0.6667, 0.3333, 0.2229], ["Si", 0.8333, 0.6667, 0.2229], ["Si", 0.8333, 0.1667, 0.2229], ["C", 0.1667, 0.6667, 0.2368], ["C", 0.3333, 0.0, 0.2368], ["C", 0.1667, 0.1667, 0.2368], ["C", 0.3333, 0.5, 0.2368], ["C", 0.5, 0.8333, 0.2368], ["C", 0.5, 0.3333, 0.2368], ["C", 0.6667, 0.6667, 0.2368], ["C", 0.8333, 0.0, 0.2368], ["C", 0.6667, 0.1667, 0.2368], ["C", 0.8333, 0.5, 0.2368], ["C", 0.0, 0.8333, 0.2368], ["C", 0.0, 0.3333, 0.2368], ["H", 0.1667, 0.6667, 0.2605], ["H", 0.3333, 0.0, 0.2605], ["H", 0.1667, 0.1667, 0.2605], ["H", 0.3333, 0.5, 0.2605], ["H", 0.5, 0.8333, 0.2605], ["H", 0.5, 0.3333, 0.2605], ["H", 0.6667, 0.6667, 0.2605], ["H", 0.8333, 0.0, 0.2605], ["H", 0.6667, 0.1667, 0.2605], ["H", 0.8333, 0.5, 0.2605], ["H", 0.0, 0.8333, 0.2605], ["H", 0.0, 0.3333, 0.2605], ["O", 0.1526, 0.8394, 0.6438], ["O", 0.3715, 0.2206, 0.7463], ["O", 0.8564, 0.79, 0.9069], ["O", 0.9393, 0.6441, 0.8626], ["O", 0.8287, 0.1717, 0.9647], ["O", 0.7591, 0.4171, 0.803], ["Ga", 0.7553, 0.0833, 0.8237], ["O", 0.4203, 0.9514, 0.898], ["O", 0.8273, 0.7225, 0.8052], ["O", 0.0102, 0.0145, 0.9636], ["Ga", 0.573, 0.1381, 0.8863], ["O", 0.5659, 0.5235, 0.9085], ["Sn", 0.4008, 0.635, 0.7324], ["O", 0.6943, 0.6868, 0.6886], ["O", 0.875, 0.5953, 0.7509], ["Ga", 0.9042, 0.4574, 0.7253], ["Ga", 0.778, 0.976, 0.7366], ["O", 0.4838, 0.9865, 0.6418], ["Ga", 0.0471, 0.1931, 0.9338], ["Sn", 0.4067, 0.7539, 0.8875], ["Sn", 0.8312, 0.3378, 0.9366], ["O", 0.8095, 0.527, 0.6955], ["O", 0.2121, 0.4584, 0.8078], ["O", 0.8153, 0.0114, 0.6953], ["O", 0.4471, 0.6354, 0.8551], ["O", 0.0085, 0.522, 0.6443], ["O", 0.1655, 0.1525, 0.7026], ["O", 0.4686, 0.7939, 0.8068], ["O", 0.14, 0.9302, 0.7499], ["Ga", 0.3276, 0.336, 0.7197], ["O", 0.63, 0.203, 0.8497], ["O", 0.1904, 0.86, 0.961], ["O", 0.3284, 0.1663, 0.6423], ["O", 0.5995, 0.8422, 0.9087], ["O", 0.0947, 0.6482, 0.7051], ["O", 0.9091, 0.2425, 0.805], ["Sn", 0.2729, 0.0843, 0.7827], ["Ga", 0.6702, 0.9934, 0.9387], ["Ga", 0.5134, 0.9234, 0.7757], ["O", 0.854, 0.854, 0.74], ["O", 0.3458, 0.1669, 0.9634], ["O", 0.6182, 0.1093, 0.6963], ["Ga", 0.4629, 0.9418, 0.6793], ["O", 0.5079, 0.9987, 0.9615], ["Sn", 0.2418, 0.8272, 0.7308], ["O", 0.3319, 0.6644, 0.9633], ["O", 0.9813, 0.0119, 0.857], ["O", 0.9696, 0.4078, 0.7594], ["Ga", 0.7863, 0.2887, 0.7801], ["Sn", 0.6297, 0.4845, 0.6678], ["O", 0.5359, 0.558, 0.7384], ["Ga", 0.8982, 0.6073, 0.7935], ["Sn", 0.5142, 0.1869, 0.7234], ["Sn", 0.7918, 0.9213, 0.8829], ["O", 0.9628, 0.1227, 0.7481], ["O", 0.6438, 0.0976, 0.7922], ["Ga", 0.6003, 0.3297, 0.8288], ["O", 0.5919, 0.4557, 0.8556], ["Ga", 0.3385, 0.3663, 0.8118], ["O", 0.6707, 0.3306, 0.9645], ["O", 0.1826, 0.2126, 0.7907], ["Ga", 0.1598, 0.12, 0.8749], ["Sn", 0.9881, 0.6758, 0.6702], ["O", 0.9614, 0.3579, 0.6951], ["Ga", 0.9478, 0.9104, 0.8194], ["Sn", 0.0777, 0.311, 0.775], ["Sn", 0.4068, 0.4519, 0.8797], ["Sn", 0.1791, 0.0317, 0.6692], ["Sn", 0.3389, 0.019, 0.9339], ["O", 0.269, 0.7514, 0.8529], ["O", 0.7776, 0.9256, 0.809], ["O", 0.4104, 0.0012, 0.7559], ["O", 0.1395, 0.9619, 0.815], ["O", 0.84, 0.6859, 0.964], ["O", 0.3056, 0.6511, 0.6443], ["O", 0.712, 0.2982, 0.7411], ["O", 0.4948, 0.5024, 0.6414], ["O", 0.6923, 0.8552, 0.9638], ["O", 0.8301, 0.6633, 0.6419], ["Ga", 0.8112, 0.1777, 0.6817], ["O", 0.6776, 0.843, 0.6424], ["O", 0.1854, 0.973, 0.8946], ["O", 0.1596, 0.3402, 0.963], ["O", 0.6656, 0.3488, 0.6431], ["O", 0.1938, 0.233, 0.9073], ["O", 0.7314, 0.7445, 0.8579], ["O", 0.828, 0.1726, 0.6426], ["O", 0.5914, 0.8604, 0.7469], ["O", 0.9942, 0.9957, 0.6433], ["O", 0.7017, 0.1534, 0.9151], ["O", 0.3195, 0.5467, 0.9047], ["Sn", 0.7553, 0.5941, 0.8843], ["O", 0.3862, 0.7883, 0.7048], ["Ga", 0.0409, 0.0079, 0.7298], ["O", 0.4745, 0.2115, 0.912], ["Sn", 0.6173, 0.7136, 0.8207], ["O", 0.4304, 0.2416, 0.8073], ["O", 0.3221, 0.4957, 0.6956], ["O", 0.9997, 0.5001, 0.9634], ["O", 0.871, 0.0328, 0.921], ["O", 0.2844, 0.2918, 0.8521], ["Sn", 0.1611, 0.4803, 0.67], ["Ga", 0.8163, 0.8699, 0.6694], ["Ga", 0.5661, 0.3874, 0.9361], ["O", 0.4923, 0.3374, 0.6977], ["O", 0.0099, 0.3506, 0.918], ["O", 0.0009, 0.8617, 0.6898], ["O", 0.6933, 0.0056, 0.8599], ["O", 0.7599, 0.4517, 0.9142], ["O", 0.1511, 0.3294, 0.6431], ["Ga", 0.8553, 0.8461, 0.9451], ["O", 0.2954, 0.709, 0.7594], ["O", 0.5062, 0.5294, 0.8009], ["Sn", 0.1275, 0.7771, 0.8785], ["O", 0.507, 0.4773, 0.9638], ["Sn", 0.2518, 0.6587, 0.8114], ["Sn", 0.744, 0.6463, 0.7298], ["Sn", 0.1786, 0.5278, 0.9364], ["O", 0.3252, 0.9962, 0.6968], ["O", 0.2521, 0.4184, 0.7471], ["O", 0.198, 0.6973, 0.9104], ["O", 0.0877, 0.6768, 0.8002]]}, "structure_after_r2scan": {"lattice_angstrom": [[9.228, 5.328, 0.0], [-9.228, 5.328, 0.0], [0.0, 0.0, 45.191]], "sites_fractional": [["Si", 0.9998, 0.5003, 0.6061], ["Si", 0.1659, 0.8329, 0.6052], ["Si", 0.9965, 0.998, 0.6065], ["Si", 0.1637, 0.3325, 0.6074], ["Si", 0.3298, 0.6634, 0.6079], ["Si", 0.3326, 0.1665, 0.6059], ["Si", 0.4972, 0.4986, 0.6059], ["Si", 0.6652, 0.8331, 0.6069], ["Si", 0.4972, 0.9969, 0.6057], ["Si", 0.6648, 0.3322, 0.6067], ["Si", 0.8323, 0.665, 0.6047], ["Si", 0.8309, 0.1654, 0.6071], ["C", 0.1658, 0.6666, 0.5926], ["C", 0.3312, 0.9992, 0.5921], ["C", 0.1638, 0.1654, 0.5934], ["C", 0.3305, 0.4985, 0.5929], ["C", 0.4973, 0.8296, 0.5931], ["C", 0.4987, 0.3324, 0.5923], ["C", 0.6659, 0.6663, 0.5926], ["C", 0.8321, 0.9994, 0.5927], ["C", 0.6647, 0.1656, 0.5929], ["C", 0.833, 0.4987, 0.5924], ["C", 0.9988, 0.8328, 0.5923], ["C", 0.9981, 0.3332, 0.593], ["Si", 0.1668, 0.6667, 0.5507], ["Si", 0.3329, 0.9998, 0.5505], ["Si", 0.1658, 0.1666, 0.5511], ["Si", 0.3327, 0.4998, 0.5511], ["Si", 0.4993, 0.832, 0.5511], ["Si", 0.4996, 0.3328, 0.5507], ["Si", 0.6665, 0.6668, 0.5507], ["Si", 0.8332, 1.0, 0.551], ["Si", 0.6664, 0.1667, 0.551], ["Si", 0.8334, 0.4994, 0.5506], ["Si", 0.9997, 0.8334, 0.5504], ["Si", 0.9996, 0.3334, 0.5511], ["C", 0.1667, 0.5, 0.5369], ["C", 0.3333, 0.8333, 0.5369], ["C", 0.1667, 1.0, 0.5369], ["C", 0.3333, 0.3333, 0.5369], ["C", 0.5, 0.6667, 0.5369], ["C", 0.5, 0.1667, 0.5369], ["C", 0.6667, 0.5, 0.5369], ["C", 0.8333, 0.8333, 0.5369], ["C", 0.6667, 1.0, 0.5369], ["C", 0.8333, 0.3333, 0.5369], ["C", 0.0, 0.6667, 0.5369], ["C", 0.0, 0.1667, 0.5369], ["Si", 0.1667, 0.5, 0.495], ["Si", 0.3333, 0.8333, 0.495], ["Si", 0.1667, 1.0, 0.495], ["Si", 0.3333, 0.3333, 0.495], ["Si", 0.5, 0.6667, 0.495], ["Si", 0.5, 0.1667, 0.495], ["Si", 0.6667, 0.5, 0.495], ["Si", 0.8333, 0.8333, 0.495], ["Si", 0.6667, 1.0, 0.495], ["Si", 0.8333, 0.3333, 0.495], ["Si", 0.0, 0.6667, 0.495], ["Si", 0.0, 0.1667, 0.495], ["C", 0.1667, 0.6667, 0.481], ["C", 0.3333, 0.0, 0.481], ["C", 0.1667, 0.1667, 0.481], ["C", 0.3333, 0.5, 0.481], ["C", 0.5, 0.8333, 0.481], ["C", 0.5, 0.3333, 0.481], ["C", 0.6667, 0.6667, 0.481], ["C", 0.8333, 0.0, 0.481], ["C", 0.6667, 0.1667, 0.481], ["C", 0.8333, 0.5, 0.481], ["C", 0.0, 0.8333, 0.481], ["C", 0.0, 0.3333, 0.481], ["Si", 0.1667, 0.6667, 0.4393], ["Si", 0.3333, 0.0, 0.4393], ["Si", 0.1667, 0.1667, 0.4393], ["Si", 0.3333, 0.5, 0.4393], ["Si", 0.5, 0.8333, 0.4393], ["Si", 0.5, 0.3333, 0.4393], ["Si", 0.6667, 0.6667, 0.4393], ["Si", 0.8333, 0.0, 0.4393], ["Si", 0.6667, 0.1667, 0.4393], ["Si", 0.8333, 0.5, 0.4393], ["Si", 0.0, 0.8333, 0.4393], ["Si", 0.0, 0.3333, 0.4393], ["C", 1.0, 0.5, 0.4255], ["C", 0.1667, 0.8333, 0.4255], ["C", 0.0, 0.0, 0.4255], ["C", 0.1667, 0.3333, 0.4255], ["C", 0.3333, 0.6667, 0.4255], ["C", 0.3333, 0.1667, 0.4255], ["C", 0.5, 0.5, 0.4255], ["C", 0.6667, 0.8333, 0.4255], ["C", 0.5, 1.0, 0.4255], ["C", 0.6667, 0.3333, 0.4255], ["C", 0.8333, 0.6667, 0.4255], ["C", 0.8333, 0.1667, 0.4255], ["Si", 1.0, 0.5, 0.3835], ["Si", 0.1667, 0.8333, 0.3835], ["Si", 0.0, 0.0, 0.3835], ["Si", 0.1667, 0.3333, 0.3835], ["Si", 0.3333, 0.6667, 0.3835], ["Si", 0.3333, 0.1667, 0.3835], ["Si", 0.5, 0.5, 0.3835], ["Si", 0.6667, 0.8333, 0.3835], ["Si", 0.5, 1.0, 0.3835], ["Si", 0.6667, 0.3333, 0.3835], ["Si", 0.8333, 0.6667, 0.3835], ["Si", 0.8333, 0.1667, 0.3835], ["C", 0.1667, 0.6667, 0.3696], ["C", 0.3333, 0.0, 0.3696], ["C", 0.1667, 0.1667, 0.3696], ["C", 0.3333, 0.5, 0.3696], ["C", 0.5, 0.8333, 0.3696], ["C", 0.5, 0.3333, 0.3696], ["C", 0.6667, 0.6667, 0.3696], ["C", 0.8333, 0.0, 0.3696], ["C", 0.6667, 0.1667, 0.3696], ["C", 0.8333, 0.5, 0.3696], ["C", 0.0, 0.8333, 0.3696], ["C", 0.0, 0.3333, 0.3696], ["H", 0.1667, 0.6667, 0.3459], ["H", 0.3333, 0.0, 0.3459], ["H", 0.1667, 0.1667, 0.3459], ["H", 0.3333, 0.5, 0.3459], ["H", 0.5, 0.8333, 0.3459], ["H", 0.5, 0.3333, 0.3459], ["H", 0.6667, 0.6667, 0.3459], ["H", 0.8333, 0.0, 0.3459], ["H", 0.6667, 0.1667, 0.3459], ["H", 0.8333, 0.5, 0.3459], ["H", 0.0, 0.8333, 0.3459], ["H", 0.0, 0.3333, 0.3459], ["Si", 0.9978, 0.501, 0.0015], ["Si", 0.17, 0.8369, 0.9986], ["Si", 0.0041, 0.0038, 0.0002], ["Si", 0.1674, 0.3339, 0.0002], ["Si", 0.3332, 0.6668, 0.0003], ["Si", 0.3352, 0.1661, 0.0002], ["Si", 0.5028, 0.4961, 0.9981], ["Si", 0.6688, 0.8344, 0.0002], ["Si", 0.502, 0.9993, 0.9996], ["Si", 0.6657, 0.3318, 0.0013], ["Si", 0.8351, 0.6709, 0.9996], ["Si", 0.8342, 0.1671, 0.0011], ["C", 0.1659, 0.6679, 0.0136], ["C", 0.3362, 1.0, 0.0137], ["C", 0.1691, 0.1689, 0.0137], ["C", 0.3358, 0.4997, 0.0129], ["C", 0.5016, 0.8335, 0.0134], ["C", 0.5004, 0.3319, 0.0143], ["C", 0.6661, 0.6666, 0.0133], ["C", 0.8355, 0.0011, 0.0141], ["C", 0.6673, 0.1657, 0.0142], ["C", 0.8321, 0.5014, 0.0138], ["C", 0.0035, 0.8364, 0.0135], ["C", 0.0007, 0.3345, 0.0142], ["Si", 0.1662, 0.6671, 0.0555], ["Si", 0.3339, 0.9998, 0.0555], ["Si", 0.1671, 0.167, 0.0556], ["Si", 0.3341, 0.4997, 0.0552], ["Si", 0.5003, 0.8333, 0.0555], ["Si", 0.4999, 0.3331, 0.0557], ["Si", 0.6661, 0.6664, 0.0552], ["Si", 0.8337, 1.0, 0.0558], ["Si", 0.6662, 0.1661, 0.0559], ["Si", 0.833, 0.5006, 0.0557], ["Si", 0.0008, 0.834, 0.0553], ["Si", 0.0002, 0.3334, 0.0559], ["C", 0.1667, 0.5, 0.0695], ["C", 0.3333, 0.8333, 0.0695], ["C", 0.1667, 1.0, 0.0695], ["C", 0.3333, 0.3333, 0.0695], ["C", 0.5, 0.6667, 0.0695], ["C", 0.5, 0.1667, 0.0695], ["C", 0.6667, 0.5, 0.0695], ["C", 0.8333, 0.8333, 0.0695], ["C", 0.6667, 1.0, 0.0695], ["C", 0.8333, 0.3333, 0.0695], ["C", 0.0, 0.6667, 0.0695], ["C", 0.0, 0.1667, 0.0695], ["Si", 0.1667, 0.5, 0.1114], ["Si", 0.3333, 0.8333, 0.1114], ["Si", 0.1667, 1.0, 0.1114], ["Si", 0.3333, 0.3333, 0.1114], ["Si", 0.5, 0.6667, 0.1114], ["Si", 0.5, 0.1667, 0.1114], ["Si", 0.6667, 0.5, 0.1114], ["Si", 0.8333, 0.8333, 0.1114], ["Si", 0.6667, 1.0, 0.1114], ["Si", 0.8333, 0.3333, 0.1114], ["Si", 0.0, 0.6667, 0.1114], ["Si", 0.0, 0.1667, 0.1114], ["C", 0.1667, 0.6667, 0.1254], ["C", 0.3333, 0.0, 0.1254], ["C", 0.1667, 0.1667, 0.1254], ["C", 0.3333, 0.5, 0.1254], ["C", 0.5, 0.8333, 0.1254], ["C", 0.5, 0.3333, 0.1254], ["C", 0.6667, 0.6667, 0.1254], ["C", 0.8333, 0.0, 0.1254], ["C", 0.6667, 0.1667, 0.1254], ["C", 0.8333, 0.5, 0.1254], ["C", 0.0, 0.8333, 0.1254], ["C", 0.0, 0.3333, 0.1254], ["Si", 0.1667, 0.6667, 0.1672], ["Si", 0.3333, 0.0, 0.1672], ["Si", 0.1667, 0.1667, 0.1672], ["Si", 0.3333, 0.5, 0.1672], ["Si", 0.5, 0.8333, 0.1672], ["Si", 0.5, 0.3333, 0.1672], ["Si", 0.6667, 0.6667, 0.1672], ["Si", 0.8333, 0.0, 0.1672], ["Si", 0.6667, 0.1667, 0.1672], ["Si", 0.8333, 0.5, 0.1672], ["Si", 0.0, 0.8333, 0.1672], ["Si", 0.0, 0.3333, 0.1672], ["C", 1.0, 0.5, 0.181], ["C", 0.1667, 0.8333, 0.181], ["C", 0.0, 0.0, 0.181], ["C", 0.1667, 0.3333, 0.181], ["C", 0.3333, 0.6667, 0.181], ["C", 0.3333, 0.1667, 0.181], ["C", 0.5, 0.5, 0.181], ["C", 0.6667, 0.8333, 0.181], ["C", 0.5, 1.0, 0.181], ["C", 0.6667, 0.3333, 0.181], ["C", 0.8333, 0.6667, 0.181], ["C", 0.8333, 0.1667, 0.181], ["Si", 1.0, 0.5, 0.2229], ["Si", 0.1667, 0.8333, 0.2229], ["Si", 0.0, 0.0, 0.2229], ["Si", 0.1667, 0.3333, 0.2229], ["Si", 0.3333, 0.6667, 0.2229], ["Si", 0.3333, 0.1667, 0.2229], ["Si", 0.5, 0.5, 0.2229], ["Si", 0.6667, 0.8333, 0.2229], ["Si", 0.5, 1.0, 0.2229], ["Si", 0.6667, 0.3333, 0.2229], ["Si", 0.8333, 0.6667, 0.2229], ["Si", 0.8333, 0.1667, 0.2229], ["C", 0.1667, 0.6667, 0.2368], ["C", 0.3333, 0.0, 0.2368], ["C", 0.1667, 0.1667, 0.2368], ["C", 0.3333, 0.5, 0.2368], ["C", 0.5, 0.8333, 0.2368], ["C", 0.5, 0.3333, 0.2368], ["C", 0.6667, 0.6667, 0.2368], ["C", 0.8333, 0.0, 0.2368], ["C", 0.6667, 0.1667, 0.2368], ["C", 0.8333, 0.5, 0.2368], ["C", 0.0, 0.8333, 0.2368], ["C", 0.0, 0.3333, 0.2368], ["H", 0.1667, 0.6667, 0.2605], ["H", 0.3333, 0.0, 0.2605], ["H", 0.1667, 0.1667, 0.2605], ["H", 0.3333, 0.5, 0.2605], ["H", 0.5, 0.8333, 0.2605], ["H", 0.5, 0.3333, 0.2605], ["H", 0.6667, 0.6667, 0.2605], ["H", 0.8333, 0.0, 0.2605], ["H", 0.6667, 0.1667, 0.2605], ["H", 0.8333, 0.5, 0.2605], ["H", 0.0, 0.8333, 0.2605], ["H", 0.0, 0.3333, 0.2605], ["O", 0.1569, 0.8335, 0.6429], ["O", 0.3861, 0.2019, 0.744], ["O", 0.8322, 0.7683, 0.9069], ["O", 0.9347, 0.6393, 0.865], ["O", 0.8311, 0.1679, 0.9642], ["O", 0.7745, 0.3762, 0.8015], ["Ga", 0.7771, 0.0351, 0.8177], ["O", 0.4143, 0.9358, 0.904], ["O", 0.8679, 0.6876, 0.8059], ["O", 0.0047, 0.0122, 0.9633], ["Ga", 0.5528, 0.1242, 0.8892], ["O", 0.5351, 0.4725, 0.9015], ["Sn", 0.4238, 0.6208, 0.7314], ["O", 0.7032, 0.6771, 0.6889], ["O", 0.8957, 0.5721, 0.7502], ["Ga", 0.9057, 0.4267, 0.7248], ["Ga", 0.789, 0.9496, 0.7364], ["O", 0.4823, 0.9908, 0.6409], ["Ga", 0.029, 0.1831, 0.9354], ["Sn", 0.3907, 0.7361, 0.8911], ["Sn", 0.8226, 0.3295, 0.937], ["O", 0.8209, 0.5167, 0.6953], ["O", 0.2133, 0.4172, 0.8089], ["O", 0.8246, 0.9926, 0.6953], ["O", 0.3641, 0.5774, 0.859], ["O", 0.0114, 0.5145, 0.6437], ["O", 0.1774, 0.1345, 0.7019], ["O", 0.4663, 0.7774, 0.8091], ["O", 0.1572, 0.9072, 0.7477], ["Ga", 0.3352, 0.315, 0.7179], ["O", 0.5826, 0.161, 0.8517], ["O", 0.1813, 0.8493, 0.9624], ["O", 0.3319, 0.1656, 0.6421], ["O", 0.5964, 0.8391, 0.9054], ["O", 0.122, 0.6382, 0.6993], ["O", 0.9224, 0.203, 0.801], ["Sn", 0.2958, 0.0658, 0.7797], ["Ga", 0.6597, 0.9816, 0.9375], ["Ga", 0.504, 0.8819, 0.7754], ["O", 0.8669, 0.8287, 0.7407], ["O", 0.3372, 0.1619, 0.9642], ["O", 0.6333, 0.0923, 0.6945], ["Ga", 0.4866, 0.923, 0.6756], ["O", 0.5057, 0.9955, 0.9624], ["Sn", 0.2652, 0.8137, 0.7269], ["O", 0.3245, 0.6681, 0.9646], ["O", 0.9915, 0.9667, 0.856], ["O", 0.9781, 0.3783, 0.7581], ["Ga", 0.7943, 0.2466, 0.7776], ["Sn", 0.633, 0.4777, 0.6669], ["O", 0.5568, 0.5406, 0.7388], ["Ga", 0.9283, 0.5617, 0.7922], ["Sn", 0.5237, 0.1661, 0.7201], ["Sn", 0.7917, 0.9068, 0.8807], ["O", 0.9773, 0.0966, 0.7465], ["O", 0.6578, 0.0563, 0.7897], ["Ga", 0.6152, 0.3028, 0.827], ["O", 0.6481, 0.4732, 0.8441], ["Ga", 0.3432, 0.3362, 0.8121], ["O", 0.6651, 0.3243, 0.9646], ["O", 0.1915, 0.1792, 0.7896], ["Ga", 0.1604, 0.0958, 0.8748], ["Sn", 0.9955, 0.6661, 0.6688], ["O", 0.9712, 0.3447, 0.6948], ["Ga", 0.9827, 0.8872, 0.8166], ["Sn", 0.0943, 0.287, 0.7732], ["Sn", 0.341, 0.4116, 0.8855], ["Sn", 0.1894, 0.0183, 0.6678], ["Sn", 0.3335, 0.0075, 0.9376], ["O", 0.2782, 0.7625, 0.856], ["O", 0.8036, 0.8796, 0.8067], ["O", 0.427, 0.9851, 0.7547], ["O", 0.1695, 0.9348, 0.812], ["O", 0.8395, 0.6856, 0.964], ["O", 0.3145, 0.6558, 0.6442], ["O", 0.718, 0.2741, 0.7399], ["O", 0.4974, 0.4999, 0.6418], ["O", 0.6849, 0.8506, 0.9633], ["O", 0.8348, 0.6624, 0.6422], ["Ga", 0.8276, 0.1627, 0.6814], ["O", 0.6697, 0.8382, 0.643], ["O", 0.1806, 0.9604, 0.8983], ["O", 0.1556, 0.3336, 0.9633], ["O", 0.6714, 0.3455, 0.6427], ["O", 0.1721, 0.2235, 0.9047], ["O", 0.6867, 0.7157, 0.8594], ["O", 0.8308, 0.1623, 0.6424], ["O", 0.6031, 0.8316, 0.7479], ["O", 0.9943, 0.9835, 0.6439], ["O", 0.6963, 0.1452, 0.915], ["O", 0.3319, 0.5455, 0.9148], ["Sn", 0.7396, 0.5754, 0.8833], ["O", 0.4161, 0.7789, 0.7025], ["Ga", 0.0524, 0.9799, 0.728], ["O", 0.4606, 0.196, 0.9145], ["Sn", 0.6691, 0.6539, 0.8177], ["O", 0.4474, 0.2309, 0.8047], ["O", 0.3321, 0.4835, 0.6953], ["O", 0.9897, 0.4944, 0.9643], ["O", 0.8656, 0.0188, 0.9196], ["O", 0.2963, 0.263, 0.8534], ["Sn", 0.1753, 0.4872, 0.6705], ["Ga", 0.8144, 0.8549, 0.6672], ["Ga", 0.5549, 0.3758, 0.9361], ["O", 0.5041, 0.3257, 0.6966], ["O", 0.004, 0.3447, 0.919], ["O", 0.019, 0.849, 0.6906], ["O", 0.7522, 0.0327, 0.8566], ["O", 0.7476, 0.4404, 0.9142], ["O", 0.1556, 0.3319, 0.6435], ["Ga", 0.8484, 0.8411, 0.9447], ["O", 0.3111, 0.6939, 0.7553], ["O", 0.49, 0.5188, 0.7997], ["Sn", 0.1234, 0.7683, 0.8798], ["O", 0.509, 0.4783, 0.9627], ["Sn", 0.2746, 0.6213, 0.821], ["Sn", 0.7625, 0.625, 0.7286], ["Sn", 0.1675, 0.5197, 0.9402], ["O", 0.3436, 0.9832, 0.6949], ["O", 0.2715, 0.3991, 0.7469], ["O", 0.1814, 0.6727, 0.9106], ["O", 0.1046, 0.6225, 0.8061]]}, "definitions": "The barrier for holes is the channel's valence edge less the insulator's, and that for electrons is the insulator's conduction edge less the channel's. By our own rule, the glass's valence edge passes over one filled level for every 20 anions, which in oxides usually puts it 0.2 to 0.7 eV under the highest, and with nitrogen can put it further. Its conduction edge passes over up to as many empty levels that are spread over fewer than ten atoms.", "run_times": ["r²SCAN and HSE06 on the channel's crystal (8 atoms): 8 s on 16 vCPUs (Intel Xeon).", "melt, quench and vibrations of the glass with PET-MAD, 6 runs (121 atoms): 1,995 to 3,324 s each on 4 vCPUs (AMD EPYC).", "r²SCAN relaxation of the glass in the DFT code, 6 runs (121 atoms): 168 to 764 s each on 16 vCPUs (AMD EPYC, Intel Xeon).", "levels of the glass in the DFT code, once with HSE06 and twice with dielectric-dependent PBE0, 6 runs (121 atoms): 390 to 684 s each on 16 vCPUs (AMD EPYC, Intel Xeon).", "melt and quench of the insulator on the channel with PET-MAD, 10 runs (290 atoms): 951 to 1,818 s each on 16 vCPUs (AMD EPYC, Intel Xeon).", "r²SCAN relaxation of the stack in the DFT code, 10 runs (386 atoms): 301 to 1,641 s each on 16 vCPUs (AMD EPYC, Intel Xeon)."]}